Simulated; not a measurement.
{"material": "amorphous SiO₂/largely crystalline HfO₂ with an oxide layer of 75% Te and 25% La", "family": "dipole layers between amorphous silica and largely crystalline hafnia", "design": {"dopant": "Te", "codopant": "La", "share": 25}, "added_cations_1e14_per_cm2": {"La": 1.81, "Te": 5.44}, "method": "Learned potentials made this structure. NEP89 quenched the two films, and PET-MAD relaxed them, and then, with every mass set to 25 u, melted the middle of the stack at 5000 K, held it at 3200 K for 4.5 ps, cooled it to 1400 K in 9 ps and then to 100 K, and relaxed it. r²SCAN at 500 eV (PAW, Γ point, dipole correction) then relaxed it for up to 12 steps, towards 0.12 eV/Å. Atoms tagged 0 stayed where the potentials put them, and those tagged 2 moved as one body. The undoped stacks' and crystalline oxides' values were calculated beforehand in the DFT code, with the same PAW files. A threshold shift is the vacuum step of a blank, which is the same stack with a layer of HfO₂, less this stack's.", "check_against_measurements": "This method missed its check: for six elements, differences between mean shifts were 0.32 V off, where 0.25 was allowed and predicting no change gives 0.44. That supports a large change's direction, and not its size. The other quantities are unchecked. No measured shift was compared for Te.", "limits": "There is no silicon channel, gate metal or fixed charge, and the layer was put at the interface by hand. The potentials have no explicit long-range electrostatics. PET-MAD's energies favour large dipoles more than r²SCAN's do, so it probably exaggerates differences between layers. The slab's free faces can set its gap. The melt's height is fixed by an assumed volume for each oxide, which the added thickness mostly repeats.", "note": "This is one small glass. Its step scatters from glass to glass by 0.6 to 1.2 V, depending on the layer, so only the mean of many is a prediction. A state's shares are as the DFT code divides it among the atoms, and another division would give other shares.", "zero_of_the_shifts": "The blank only adds HfO₂ to HfO₂, which should shift nothing, yet its vacuum step lies 0.26 ± 0.05 V from that of the stack with no layer, for an unknown cause. So the zero of these shifts is unsure by about that much, and those from the blank were mostly more negative than the measured ones.", "threshold_shift_of_all_cells_V": {"mean": -0.716, "standard_error": 0.081, "cells": 128, "mean_from_the_stack_with_no_layer": -0.451}, "r2SCAN": {"vacuum_step_hafnia_less_silica_eV": -0.92, "slab_gap_eV": 3.491, "highest_filled_state_shares": {"O": 0.91, "Si": 0.03, "Hf": 0.01, "Te": 0.01, "La": 0.04}, "lowest_empty_state_shares": {"O": 0.44, "Si": 0.0, "Hf": 0.06, "Te": 0.49, "La": 0.01}, "threshold_shift_V": -0.857, "largest_force_left_eV_per_angstrom": 0.085, "dopants": {"La": {"effective_coordination_number": 4.71, "oxygen_bond_angstrom": 2.357, "share_of_its_oxygens_on_Si": 0.6, "share_of_its_oxygens_on_Hf": 0.4}, "Te": {"effective_coordination_number": 3.06, "oxygen_bond_angstrom": 1.902, "share_of_its_oxygens_on_Si": 0.24, "share_of_its_oxygens_on_Hf": 0.53}}, "Si_O_Si_bridges": 41, "oxygens_on_one_Si": 14, "O_O_bonds": 0}, "structure_from_the_learned_potentials": {"cell_angstrom": [10.5, 10.5, 31.0], "elements": "O O Si O Si Si Si O O O O Si O O O O O O O Si O Si O Si O Si Si O O Si O Si O O O O O Si O O Si O Si Si O O Si O O O O Si Si O O O Si O Si O O O O O O O O Si O Si Si O O O O O Hf O O Hf Hf Hf O O Hf O O O O O Hf O O Hf Hf Hf Hf O O O O O Hf O Hf O O O Hf O O O O O O O Hf Hf Hf Hf Hf O Hf Hf O O O O O O Hf O O Hf O O O Hf O O Hf O O O O O O Te Te O O O O La Te O Te Te Te O O O O O La O O", "tags": "10101110010010010110101010010010010000111011101000000100111001110110001011212111111121122221121212111121122121122222111111212111111121111221111111111111111111111111111", "positions_angstrom": [[3.483, 1.29, 10.324], [4.858, 1.587, 7.955], [5.031, 6.89, 9.843], [4.294, 5.002, 7.033], [0.646, 3.504, 11.884], [3.163, 1.933, 11.828], [7.991, 2.119, 17.524], [9.667, 4.363, 6.438], [8.791, 8.791, 8.581], [2.199, 3.237, 11.498], [9.619, 6.216, 8.101], [8.195, 3.984, 7.058], [4.262, 6.136, 11.047], [8.882, 0.385, 5.486], [7.023, 5.058, 6.702], [10.259, 3.707, 10.521], [2.601, 3.229, 6.222], [8.612, 6.723, 15.778], [7.814, 2.666, 10.94], [2.325, 1.642, 6.323], [9.076, 2.9, 16.525], [7.65, 1.052, 6.332], [6.729, 5.028, 15.413], [9.894, 7.629, 8.837], [3.574, 9.285, 12.32], [5.708, 5.776, 7.29], [1.197, 8.036, 6.562], [5.49, 4.719, 12.872], [0.794, 8.129, 8.159], [0.125, 5.529, 7.007], [5.605, 8.294, 10.342], [8.999, 10.402, 8.587], [2.305, 1.253, 7.926], [1.645, 7.167, 12.203], [0.942, 1.291, 5.58], [7.701, 0.554, 7.884], [5.988, 5.991, 8.878], [3.509, 1.893, 8.832], [4.646, 2.278, 12.413], [7.933, 8.092, 11.222], [4.307, 5.771, 12.675], [0.524, 9.231, 5.709], [6.658, 9.052, 11.32], [4.63, 8.757, 13.346], [0.489, 4.841, 12.819], [8.339, 3.732, 8.655], [1.49, 6.059, 13.295], [3.242, 3.494, 8.842], [4.696, 9.592, 7.398], [5.389, 7.23, 6.628], [7.774, 2.646, 6.279], [4.857, 0.524, 6.697], [4.173, 8.086, 7.306], [8.288, 5.372, 10.867], [3.883, 7.493, 8.8], [3.593, 0.827, 5.714], [8.655, 3.895, 10.249], [3.184, 7.948, 20.961], [8.879, 6.802, 11.492], [1.544, 5.079, 7.667], [6.196, 0.616, 5.799], [6.127, 9.073, 12.827], [2.28, 1.042, 12.812], [10.1, 7.252, 10.404], [0.556, 6.672, 5.941], [9.146, 0.687, 9.957], [4.631, 7.126, 13.493], [10.387, 0.167, 6.066], [2.803, 8.039, 6.445], [2.924, 4.26, 7.437], [8.056, 1.059, 11.101], [10.269, 0.291, 7.677], [5.158, 2.787, 22.152], [8.574, 1.096, 22.656], [6.238, 4.562, 23.69], [5.868, 7.45, 16.94], [1.964, 6.308, 24.667], [5.259, 6.333, 22.203], [3.061, 1.117, 20.906], [2.156, 6.103, 20.727], [0.634, 9.788, 17.683], [2.972, 1.289, 18.808], [0.856, 6.565, 14.726], [8.638, 8.116, 22.7], [9.649, 1.059, 24.444], [1.238, 1.245, 17.481], [0.713, 4.735, 21.261], [6.237, 1.061, 23.697], [8.435, 2.809, 24.791], [3.293, 8.06, 24.628], [7.126, 6.314, 23.072], [7.464, 3.13, 13.652], [1.64, 2.843, 19.322], [1.964, 9.805, 24.67], [4.22, 8.046, 22.781], [7.127, 2.81, 23.072], [1.35, 2.658, 21.276], [8.433, 6.303, 24.787], [2.269, 9.822, 19.084], [4.461, 9.234, 14.915], [0.253, 9.404, 13.787], [0.521, 7.697, 20.979], [9.651, 4.56, 24.432], [2.086, 9.307, 16.249], [9.88, 8.284, 15.121], [3.289, 1.057, 24.618], [0.212, 2.801, 23.728], [9.63, 4.474, 18.856], [7.127, 9.811, 23.075], [8.614, 4.492, 22.781], [2.763, 6.256, 22.821], [8.432, 9.805, 24.798], [0.211, 6.307, 23.731], [0.211, 9.805, 23.74], [6.236, 8.061, 23.699], [0.924, 4.554, 25.504], [4.254, 4.59, 22.796], [4.185, 1.037, 22.71], [0.336, 0.394, 12.559], [9.139, 4.53, 20.744], [0.165, 3.162, 17.852], [4.054, 0.525, 17.181], [9.649, 8.06, 24.44], [5.759, 3.718, 19.682], [3.291, 4.561, 24.616], [0.371, 7.622, 17.067], [6.936, 3.1, 18.212], [2.683, 9.757, 22.78], [0.607, 0.663, 21.367], [8.046, 6.294, 21.104], [9.003, 8.076, 20.638], [5.179, 9.81, 22.198], [0.924, 1.06, 25.514], [9.235, 0.79, 20.595], [7.865, 9.776, 21.025], [6.128, 0.943, 14.262], [1.978, 6.156, 18.738], [1.963, 2.806, 24.665], [0.922, 8.054, 25.512], [8.691, 0.504, 12.469], [1.682, 9.42, 20.92], [3.608, 4.688, 20.835], [7.32, 3.339, 20.954], [2.696, 2.87, 22.814], [2.936, 5.26, 13.388], [9.074, 6.658, 13.076], [9.844, 2.67, 20.982], [6.092, 7.464, 18.828], [5.616, 3.025, 13.95], [0.774, 10.137, 10.869], [7.939, 7.734, 18.879], [10.109, 9.629, 19.57], [5.88, 5.63, 19.069], [2.247, 8.6, 10.662], [7.905, 0.541, 14.824], [7.92, 9.133, 14.794], [1.764, 6.329, 16.834], [3.262, 0.089, 15.55], [6.781, 6.882, 15.274], [6.786, 0.077, 10.775], [4.449, 2.53, 18.989], [0.894, 4.609, 16.64], [9.062, 1.586, 18.682], [9.758, 9.861, 16.354], [9.061, 4.533, 14.534], [10.451, 2.429, 12.845], [7.309, 0.901, 16.701]]}, "structure_after_r2SCAN": {"cell_angstrom": [10.5, 10.5, 31.0], "elements": "O O Si O Si Si Si O O O O Si O O O O O O O Si O Si O Si O Si Si O O Si O Si O O O O O Si O O Si O Si Si O O Si O O O O Si Si O O O Si O Si O O O O O O O O Si O Si Si O O O O O Hf O O Hf Hf Hf O O Hf O O O O O Hf O O Hf Hf Hf Hf O O O O O Hf O Hf O O O Hf O O O O O O O Hf Hf Hf Hf Hf O Hf Hf O O O O O O Hf O O Hf O O O Hf O O Hf O O O O O O Te Te O O O O La Te O Te Te Te O O O O O La O O", "tags": "10101110010010010110101010010010010000111011101000000100111001110110001011212111111121122221121212111121122121122222111111212111111121111221111111111111111111111111111", "positions_angstrom": [[3.5, 1.307, 10.345], [4.858, 1.587, 7.955], [5.036, 6.9, 9.836], [4.294, 5.002, 7.033], [0.714, 3.598, 11.905], [3.2, 1.96, 11.867], [8.604, 2.424, 17.586], [9.667, 4.363, 6.438], [8.791, 8.791, 8.581], [2.269, 3.287, 11.54], [9.619, 6.216, 8.101], [8.195, 3.984, 7.058], [4.296, 6.116, 11.028], [8.882, 0.385, 5.486], [7.023, 5.058, 6.702], [10.288, 3.737, 10.555], [2.601, 3.229, 6.222], [8.875, 6.831, 15.765], [7.839, 2.669, 10.935], [2.325, 1.642, 6.323], [9.634, 3.166, 16.511], [7.65, 1.052, 6.332], [6.926, 5.187, 15.335], [9.894, 7.629, 8.837], [3.78, 9.39, 12.536], [5.708, 5.776, 7.29], [1.197, 8.036, 6.562], [5.536, 4.673, 12.788], [0.794, 8.129, 8.159], [0.125, 5.529, 7.007], [5.541, 8.321, 10.409], [8.999, 10.402, 8.587], [2.305, 1.253, 7.926], [1.804, 7.286, 12.148], [0.942, 1.291, 5.58], [7.701, 0.554, 7.884], [5.988, 5.991, 8.878], [3.509, 1.893, 8.832], [4.685, 2.226, 12.51], [7.908, 8.03, 11.112], [4.407, 5.801, 12.645], [0.524, 9.231, 5.709], [6.71, 9.058, 11.292], [4.903, 8.748, 13.416], [0.624, 4.982, 12.784], [8.339, 3.732, 8.655], [1.614, 6.214, 13.278], [3.242, 3.494, 8.842], [4.696, 9.592, 7.398], [5.389, 7.23, 6.628], [7.774, 2.646, 6.279], [4.857, 0.524, 6.697], [4.173, 8.086, 7.306], [8.25, 5.353, 10.78], [3.883, 7.493, 8.8], [3.593, 0.827, 5.714], [8.68, 3.884, 10.235], [3.911, 8.267, 20.916], [8.859, 6.754, 11.42], [1.544, 5.079, 7.667], [6.196, 0.616, 5.799], [6.371, 9.141, 12.86], [2.291, 1.056, 12.809], [10.1, 7.222, 10.396], [0.556, 6.672, 5.941], [9.186, 0.707, 9.939], [4.916, 7.122, 13.41], [10.387, 0.167, 6.066], [2.803, 8.039, 6.445], [2.924, 4.26, 7.437], [8.096, 1.068, 11.086], [10.269, 0.291, 7.677], [5.901, 3.113, 22.014], [9.321, 1.407, 22.627], [6.988, 4.877, 23.642], [6.344, 7.506, 17.103], [2.713, 6.623, 24.618], [6.001, 6.654, 22.159], [3.804, 1.41, 20.835], [2.869, 6.424, 20.663], [1.233, 10.142, 17.649], [3.652, 1.573, 18.724], [1.047, 6.752, 14.716], [9.39, 8.433, 22.655], [10.398, 1.374, 24.396], [1.857, 1.544, 17.392], [1.454, 5.045, 21.193], [6.986, 1.376, 23.649], [9.184, 3.124, 24.743], [4.043, 8.375, 24.58], [7.876, 6.629, 23.023], [7.473, 3.091, 13.668], [2.318, 3.111, 19.242], [2.713, 10.12, 24.622], [4.962, 8.372, 22.734], [7.876, 3.126, 23.024], [2.102, 2.978, 21.211], [9.182, 6.619, 24.739], [2.897, 10.13, 19.033], [4.835, 9.129, 15.015], [0.248, 9.478, 13.888], [1.254, 7.977, 20.918], [10.4, 4.875, 24.383], [2.53, 9.613, 16.158], [10.164, 8.441, 15.401], [4.038, 1.372, 24.569], [0.961, 3.117, 23.68], [10.364, 4.771, 18.804], [7.876, 10.126, 23.027], [9.364, 4.805, 22.739], [3.508, 6.56, 22.765], [9.182, 10.12, 24.749], [0.96, 6.622, 23.683], [0.96, 10.12, 23.692], [6.986, 8.376, 23.65], [1.673, 4.87, 25.456], [4.989, 4.919, 22.757], [4.909, 1.342, 22.645], [0.318, 0.46, 12.648], [9.854, 4.808, 20.682], [0.828, 3.437, 17.767], [4.614, 0.688, 17.107], [10.398, 8.375, 24.392], [6.377, 3.927, 19.808], [4.04, 4.876, 24.568], [0.887, 7.826, 17.147], [7.621, 3.419, 18.33], [3.438, 10.083, 22.737], [1.347, 0.98, 21.35], [8.797, 6.597, 21.086], [9.715, 8.393, 20.588], [5.924, 10.126, 22.15], [1.673, 1.375, 25.465], [9.957, 1.116, 20.588], [8.577, 10.088, 21.007], [6.18, 0.998, 14.62], [2.734, 6.492, 18.656], [2.712, 3.122, 24.616], [1.672, 8.369, 25.464], [8.732, 0.567, 12.463], [2.391, 9.731, 20.878], [4.342, 4.982, 20.785], [8.1, 3.571, 20.953], [3.46, 3.169, 22.768], [3.049, 5.393, 13.425], [8.997, 6.545, 12.993], [10.605, 2.98, 20.951], [6.738, 7.649, 18.945], [5.65, 3.124, 13.968], [0.758, 10.133, 10.992], [8.563, 8.044, 18.882], [10.81, 9.942, 19.596], [6.696, 5.832, 19.245], [2.469, 8.87, 10.77], [8.017, 0.666, 15.013], [8.099, 9.288, 15.207], [2.337, 6.636, 16.793], [3.883, 0.232, 15.468], [7.049, 7.043, 15.326], [6.838, 0.073, 10.732], [5.137, 2.791, 18.905], [1.674, 4.854, 16.659], [9.736, 1.862, 18.666], [10.169, 10.065, 16.547], [9.152, 4.587, 14.411], [10.509, 2.56, 12.908], [7.773, 1.216, 16.866]]}, "run_times": ["melt and quench of 2 cells with the learned potential PET-MAD, 64 runs (167 atoms): 2,096 to 5,328 s each on 4 vCPUs (AMD EPYC, Intel Xeon).", "r²SCAN relaxation, 128 runs (167 atoms): 142 to 1,165 s each on 16 vCPUs (AMD EPYC, Intel Xeon).", "HSE06 single point, 4 runs (167 atoms): 651 to 1,505 s each on 16 vCPUs (AMD EPYC, Intel Xeon)."]}